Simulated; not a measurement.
{"formula": "KAu3SeS", "space_group": "P3m1", "property": "relaxed structure and formation energy", "method": {"name": "r²SCAN+rVV10", "program": "our DFT code"}, "notes": ["A learned potential took the relaxation's first steps, and DFT finished it. No distortion of lower symmetry was looked for, except any that an order of spins or orbitals brings, so the crystal may be unstable against one.", "The values with spin–orbit coupling rest on a further run, with no atom moved. All the others leave it out. In our tests on six compounds, our DFT code and VASP differed by 0.01 eV per atom on average in the coupling's effect on the formation energy.", "The hull is built from a list of measured and predicted phases of these elements, in the same method. Most of those were relaxed by a learned potential and then loosely by DFT, which in a few left the potential's cell as it was.", "In our tests the cohesive energies of 22 transition metals missed by 0.4 eV per atom on average, and a compound carries its elements' errors in proportion.", "The formation energy is relative to bcc K, fcc Au, trigonal Se and orthorhombic S₈.", "Our list of phases has no other structure of this formula, so none was compared.", "The gap in r²SCAN+rVV10 is typically 20 to 30% too narrow, by our tests.", "With spin–orbit coupling a gap in r²SCAN+rVV10 is usually too narrow, so it needn't be nearer the real one than the gap without."], "structure": {"cell": {"a": 5.944, "c": 5.127}, "sites": [["K", "1a", 0, 0, 0], ["Au", "3d", 0.5003, 0.4997, 0.4863], ["Se", "1b", "1/3", "2/3", 0.8313], ["S", "1c", "2/3", "1/3", 0.1722]], "relaxed_in": "r²SCAN+rVV10", "before_relaxation": {"source": "a calculated one from the Open Quantum Materials Database", "space_group": "P3m1", "cell": {"a": 6.172, "c": 5.36}, "sites": [["K", "1a", 0, 0, 0], ["Au", "3d", 0.5007, 0.4993, 0.4932], ["Se", "1b", "1/3", "2/3", 0.8134], ["S", "1c", "2/3", "1/3", 0.2017]]}}, "values": {"formation_energy_eV_per_atom": -0.419, "energy_above_hull_meV_per_atom": 42, "cohesive_energy_eV_per_atom": 3.44, "band_gap_eV": 1.36, "gap_is_direct": false, "least_direct_gap_eV": 1.88, "density_g_per_cm3": 7.84, "volume_Å3_per_atom": 26.15, "magnetic_order": "none", "formation_energy_with_spin_orbit_eV_per_atom": -0.403, "band_gap_with_spin_orbit_eV": 1.15, "least_direct_gap_with_spin_orbit_eV": 1.63, "dimensions_of_bonding": 3, "is_polar": true, "nearest_neighbours_Å": {"Au–S": 2.35, "Au–Se": 2.47, "K–Se": 3.54}, "neighbours": {"K": "3 Se at 3.54 Å and 3 S at 3.54 Å", "Au": "1 S at 2.35 Å, 1 Se at 2.47 Å (S–Au–Se 177°) and 4 Au (2 at 2.97 and 2 at 2.98 Å)", "Se": "3 Au at 2.47 Å and 3 K at 3.54 Å", "S": "3 Au at 2.35 Å and 3 K at 3.54 Å"}, "shortest_distances_of_other_pairs_Å": {"K–Au": 3.88}, "lowest_mixture_of_other_formulas": [{"formula": "K4Au6S5", "space_group": "P-62c", "share_of_atoms": 0.5, "formation_energy_eV_per_atom": -0.705, "structure_is_from": "the Materials Project"}, {"formula": "AuSe", "space_group": "C2/m", "share_of_atoms": 0.2, "formation_energy_eV_per_atom": -0.088, "structure_is_from": "the Materials Project"}, {"formula": "Au", "share_of_atoms": 0.167}, {"formula": "KAuSe2", "space_group": "P4/mbm", "share_of_atoms": 0.133, "formation_energy_eV_per_atom": -0.683, "structure_is_from": "the Materials Project"}], "energy_above_that_mixture_meV_per_atom": 42}, "notes_on_the_results": {"notes": ["No moments survive from a start with parallel spins.", "The band gap is indirect, from A to a point near k = (0, 0, 0.09). The least direct gap lies at a point near k = (0, 0, 0.12). Here k is in the reciprocal axes of the conventional cell."], "on_the_method": {"known_error": "On compounds with a large volume per atom in our tests, it missed measured formation enthalpies by 0.06 eV per atom and volumes by 1.7% on average. Its competing phases and elements may have used any of our builds. Put on one zero, their energies agreed within 0.13 meV per atom in nine of ten, but about one magnetic run in fifty ended in another state."}}, "run_times": {"relaxation_and_ground_state": ["The learned potential PET-MAD, first guess at the structure, which DFT may not use (6 atoms): 11 s on 4 vCPUs (Intel Xeon).", "Our DFT code, r²SCAN+rVV10 single point, 2 runs (6 atoms): 8 s (80 k-points, spin-polarised) and 12 s (48 k-points) on 4 vCPUs.", "Our DFT code, r²SCAN+rVV10 relaxation (6 atoms, 80 k-points, 7 steps): 14 s on 4 vCPUs (Intel Xeon).", "Our DFT code, r²SCAN+rVV10 relaxation (6 atoms, 384 k-points, 6 steps): 17 s on 16 vCPUs (Intel Xeon).", "Our DFT code, r²SCAN+rVV10 single point with band energies, 2 runs (6 atoms, 80 k-points): 14 s (bands at 11 k-points) and 25 s (bands at 51 k-points) on 4 vCPUs (Intel Xeon).", "Our DFT code, r²SCAN+rVV10+SOC single point with band energies (6 atoms, 48 k-points, bands at 11 k-points): 28 s on 4 vCPUs (Intel Xeon).", "Our DFT code, r²SCAN+rVV10+SOC single point with band energies (6 atoms, 48 k-points, with a search for the band edges over many further k-points): 16 s on 16 vCPUs (Intel Xeon).", "Together these used 16 vCPU-minutes."]}}